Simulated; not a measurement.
{"formula": "WMo2Br12", "space_group": "P-31m", "property": "altermagnetism and spin splitting", "method": {"name": "r²SCAN+U+rVV10 (U = 3 eV on W and 2.7 eV on Mo)", "program": "dft", "known_error": "Its classing of a given order agreed with a second analysis for all 137 antiferromagnets in our tests, so it is as sure as the calculated order and structure."}, "notes": ["The values leave out spin–orbit coupling.", "The remaining notes are on the crystal's structure and ground state.", "r²SCAN+U+rVV10 can choose the wrong magnetic order, or give one to a crystal that really has none."], "caution": "The crystal's structure or ground state is in some doubt; see the notes after the results.", "values": {"is_altermagnet": false, "largest_spin_moment_within_a_sphere_μB": 2.29}, "structure": {"cell": {"a": 6.486, "c": 12.058}, "sites": [["W", "1a", 0, 0, 0], ["Mo", "2d", "1/3", "2/3", 0.5], ["Br", "6k", 0.3104, 0, 0.1174], ["Br", "6k", 0.342, 0, 0.6262]], "relaxed_in": "r²SCAN+U+rVV10 (U = 3 eV on W and 2.7 eV on Mo)", "starting_structure": "a calculated one, made by putting other elements into a structure from the Materials Project or the Crystallography Open Database and relaxing it with the learned potential PET-OMat"}, "ground_state": {"method": "r²SCAN+U+rVV10", "program": "dft", "energy_above_hull_meV_per_atom": 2, "magnetic_order": "antiferromagnetic"}, "notes_on_the_results": {"notes": ["In the calculated order, spins are opposed in all of the Mo–Mo pairs at 3.74 Å. The real crystal's pattern can be another.", "It isn't an altermagnet, since an inversion takes one spin's atoms to the other's, which makes the two spins' bands the same at every k-point. None of the orders that were searched is one.", "The remaining notes are on the crystal's structure and ground state.", "A U works against bonds between atoms of Mo or W, and favours moments in their place. In this crystal, atoms of Mo or W have moments, and their polyhedra share edges or faces. Not all such neighbours really bond. But if these do, their moments, their couplings and the gap may be false, and a form with shorter bonds may be more stable.", "The gap in r²SCAN+U+rVV10 may be too narrow, but a U on Mo or W can also open a gap in a crystal that is really a metal."]}}